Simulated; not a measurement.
{"formula": "EuTiF6", "space_group": "Fm-3m", "property": "magnetocrystalline anisotropy and orbital moments", "method": {"name": "r²SCAN with spin–orbit coupling, by second variation with a local stand-in for r²SCAN's exchange–correlation kernel in the spins' response", "program": "dft", "known_error": "On insulators of Gd and Eu in our tests, the results that passed our checks missed the measured anisotropy by up to 0.4 meV for each such atom."}, "notes": ["The finest k-mesh has 125 points, with 93 empty bands and a smearing of 0.05 eV.", "No self-consistent runs were made, and second variation alone can be far off for an f shell.", "By its cubic symmetry the crystal has no anisotropy of second order.", "The remaining notes are on the crystal's structure and ground state.", "r²SCAN can make the volume of a compound of divalent Eu 5% too small.", "r²SCAN puts europium's filled 4f states too high, so the real gap may be much wider than r²SCAN's.", "r²SCAN can choose the wrong magnetic order, or give one to a crystal that really has none."], "values": {"anisotropy_constant_MJ_per_m3": null}, "structure": {"cell": {"a": 8.5}, "sites": [["Eu", "4a", 0, 0, 0], ["Ti", "4b", 0.5, 0.5, 0.5], ["F", "24e", 0.2772, 0, 0]], "relaxed_in": "r²SCAN", "starting_structure": "a calculated one, made by putting other elements into a structure from the Materials Project or the Crystallography Open Database and relaxing it with the learned potential PET-OMat"}, "ground_state": {"method": "r²SCAN", "program": "dft", "energy_above_hull_meV_per_atom": 6, "magnetic_order": "ferromagnetic"}, "notes_on_the_results": {"notes": ["None of the figures below is given as a value, since in r²SCAN Eu's f shell has an orbital moment of 1.28 μB against its spin, so it isn't just half filled, and semilocal functionals misjudge f levels that lie so near the Fermi level.", "Spin–orbit coupling is added to the collinear state by second variation. In r²SCAN the spin moments within atomic spheres are Eu 6.52, Ti 0.22 μB. The net spin moment gives μ₀M = 0.53 T. Without spin–orbit coupling, and on a rough k-mesh, the gap is about 0.2 eV.", "Orbital moments within atomic spheres, in second variation, with the spins along a, and positive where parallel to the atom's spin: Eu −1.283; Ti 0.041 μB."]}, "run_times": {"this_property": ["r²SCAN single point with force-theorem magnetic anisotropy (8 atoms, 5×5×5 k-mesh, spin-polarised): 43 s on 4 vCPUs (Intel Xeon)."]}}